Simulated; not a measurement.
{"formula": "CdSc2S4", "space_group": "Fd-3m", "property": "relaxed structure and ground state", "method": {"name": "revPBE+D3", "program": "dft", "in_general": "The crystal is relaxed with density functional theory in a plane-wave PAW code, using revPBE+D3, with spin. That is revPBE, a GGA functional, with the D3(BJ) correction for dispersion forces. DFT starts from a learned potential's guess (PET-MAD or PET-OMat) where that lies near the starting structure, and from the starting structure too where the guess goes far. A few collinear magnetic orders are tried wherever a moment survives, and the relaxation keeps the starting symmetry unless such an order lowers it. All this is at 0 K, for perfectly ordered crystals, without zero-point energy, spin–orbit coupling or a Hubbard U."}, "values": {"volume_Å3_per_atom": 21.56, "density_g_per_cm3": 3.64, "formation_energy_eV_per_atom": -1.649, "band_gap_eV": 0.97, "least_direct_gap_eV": 0.97, "magnetic_order": "none"}, "structure": {"origin_choice": 2, "cell": {"a": 10.649}, "sites": [["Cd", "8a", 0.125, 0.125, 0.125], ["Sc", "16d", 0.5, 0.5, 0.5], ["S", "32e", 0.26, 0.26, 0.26]], "relaxed_in": "revPBE+D3", "starting_structure": "a calculated one from the Materials Project", "before_relaxation": {"space_group": "Fd-3m", "origin_choice": 2, "cell": {"a": 10.79}, "sites": [["Cd", "8a", 0.125, 0.125, 0.125], ["Sc", "16d", 0.5, 0.5, 0.5], ["S", "32e", 0.2603, 0.2603, 0.2603]]}}, "notes_on_the_results": {"notes": ["Relaxed CdSc₂S₄: space group Fd-3m, 14 atoms in the primitive cell, 21.56 Å³ per atom, 3.64 g/cm³", "Neighbours: Cd has 4 S at 2.49 Å [CdS₄ tetrahedron]. Sc has 6 S at 2.56 Å [ScS₆ octahedron, angles 85 to 95°]. S has 1 Cd at 2.49 Å and 3 Sc at 2.56 Å. The shortest Sc–Sc distance is 3.77 Å.", "Formation energy: −1.649 eV per atom, from hcp Cd (space group P6_3/mmc), hcp Sc (space group P6_3/mmc) and orthorhombic S₈ (space group Fddd).", "Magnetism: no moments survive from a start with parallel spins.", "Band gap (revPBE+D3): 0.97 eV, direct, at Γ."]}, "run_times": {"this_calculation": ["revPBE+D3 single point, 3 runs (14 atoms): from 8 s (128 k-points) to 9 s (5×5×5 k-mesh) on 4 vCPUs (AMD EPYC), summing to 26 s.", "revPBE+D3 relaxation, 2 runs (14 atoms): 8 s (4×4×4 k-mesh, 3 steps) and 13 s (3×3×3 k-mesh, 5 steps) on 4 vCPUs (AMD EPYC).", "revPBE+D3 single point with band energies, 2 runs (14 atoms, 4×4×4 k-mesh): 5 s (bands at 2 k-points) and 12 s (bands at 32 k-points) on 4 vCPUs (AMD EPYC).", "s-dftd3, D3 dispersion energies at several volumes (14 atoms): 1 s on 4 vCPUs (AMD EPYC).", "Together these used 4.3 vCPU-minutes."]}}